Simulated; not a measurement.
{"formula": "K3BAs2", "space_group": "C2/c", "property": "Seebeck coefficient against doping and temperature", "of": {"carriers": "holes"}, "method": {"name": "Boltzmann equation at a constant relaxation time, on r²SCAN's bands with spin–orbit coupling and without rVV10", "program": "The DFT code and BoltzTraP2 26.3.1", "known_error": "In our only tests with gaps over 1 eV in r²SCAN, on three oxides and TiCoSb, whose gaps reach 2.2 eV, it fell short of all 14 measured coefficients, typically by a third. Our checks add no k-points between the lines that a note describes, so a value can occasionally be off by several times what they show, above all where many bands cross near an edge, as in a supercell."}, "notes": ["Each mass is that of one parabolic band with as many holes and the same conductivity or Seebeck coefficient.", "The values without an axis are for grains of all orientations side by side. In so low a symmetry the axes are the conductivity's principal ones, which are found anew at each doping and temperature.", "While one sign of carrier conducts, the coefficient depends on how the relaxation time changes with energy, and not on its length. The second set of values has scattering in proportion to the density of states, which in doped crystals missed measurements by more, nearly always falling short, and sometimes had the wrong sign.", "Doping only moves the Fermi level in the static crystal's bands, which is crude at 10²¹ per cm³. Phonon drag and polarons are left out, and whether the crystal can be so doped or so heated isn't calculated.", "The remaining notes are on the crystal's structure and ground state.", "The gap in r²SCAN+rVV10 is typically 20 to 30% too narrow, by our tests."], "caution": "Some of these results are doubtful; see the notes after them.", "values": {"net_doping_per_cm3": [1e+18, 1e+19, 1e+20, 1e+21], "seebeck_coefficient_microvolt_per_K": {"300 K": [522, 326, 151, 66], "600 K": [640, 442, 254, 112], "900 K": [711, 513, 319, 148]}, "seebeck_coefficient_with_scattering_by_density_of_states_microvolt_per_K": {"300 K": [460, 265, 91, -2], "600 K": [555, 357, 167, 26], "900 K": [619, 421, 227, 64]}, "seebeck_coefficient_by_axis_microvolt_per_K": {"best conducting": {"300 K": [520, 324, 148, 62], "600 K": [634, 436, 248, 110], "900 K": [704, 506, 313, 146]}, "second": {"300 K": [519, 323, 148, 71], "600 K": [636, 438, 250, 117], "900 K": [707, 509, 331, 152]}, "third": {"300 K": [528, 332, 160, 64], "600 K": [655, 458, 269, 110], "900 K": [724, 526, 315, 146]}}, "conductivity_over_relaxation_time_1e18_per_ohm_m_s": {"300 K": [0.021, 0.21, 1.9, 13], "600 K": [0.016, 0.16, 1.6, 12], "900 K": [0.013, 0.13, 1.2, 10]}, "conductivity_over_relaxation_time_by_axis_1e18_per_ohm_m_s": {"best conducting": {"300 K": [0.029, 0.29, 2.6, 17], "600 K": [0.022, 0.22, 2.1, 15], "900 K": [0.016, 0.16, 1.6, 13]}, "second": {"300 K": [0.019, 0.19, 1.7, 12], "600 K": [0.014, 0.14, 1.4, 10], "900 K": [0.011, 0.11, 1.1, 9.0]}, "third": {"300 K": [0.015, 0.15, 1.4, 11], "600 K": [0.013, 0.13, 1.3, 9.8], "900 K": [0.011, 0.11, 1.1, 8.4]}}, "undoped_seebeck_coefficient_microvolt_per_K": {"900 K": -534}, "undoped_seebeck_coefficient_with_scattering_by_density_of_states_microvolt_per_K": {"900 K": -486}, "undoped_seebeck_coefficient_by_axis_microvolt_per_K": {"best conducting": {"900 K": -734}, "second": {"900 K": -462}, "third": {"900 K": 155}}, "undoped_conductivity_over_relaxation_time_1e18_per_ohm_m_s": {"900 K": 0.00012}, "undoped_conductivity_over_relaxation_time_by_axis_1e18_per_ohm_m_s": {"best conducting": {"900 K": 0.00022}, "second": {"900 K": 0.0001}, "third": {"900 K": 5.3e-05}}, "undoped_carriers_of_each_sign_per_cm3": {"900 K": 2700000000000000.0}, "fermi_level_below_the_valence_band_top_eV": {"300 K": [-0.09, -0.03, 0.05, 0.2], "600 K": [-0.25, -0.13, 0.0, 0.17], "900 K": [-0.45, -0.27, -0.08, 0.13]}, "conductivity_mass_in_electron_masses": {"300 K": [1.3, 1.4, 1.5, 2.1], "600 K": [1.7, 1.7, 1.8, 2.4], "900 K": [2.2, 2.2, 2.3, 2.8]}, "seebeck_mass_in_electron_masses": {"300 K": [1.2, 1.3, 1.3, 2.2], "600 K": [1.6, 1.6, 1.6, 2.1], "900 K": [1.8, 1.8, 1.8, 2.0]}, "highest_power_factor_over_relaxation_time_1e10_W_per_m_K2_s": {"300 K": 5.7, "600 K": 15, "900 K": 22}, "doping_at_that_power_factor_per_cm3": {"300 K": 1e+21, "600 K": 7e+20, "900 K": 8e+20}, "seebeck_coefficient_at_that_power_factor_microvolt_per_K": {"300 K": 66, "600 K": 128, "900 K": 161}, "with_a_coefficient_of_at_least_100_microvolt_per_K": {"highest_power_factor_over_relaxation_time_1e10_W_per_m_K2_s": {"300 K": 4.6}, "doping_at_that_power_factor_per_cm3": {"300 K": 3e+20}, "seebeck_coefficient_at_that_power_factor_microvolt_per_K": {"300 K": 101}}, "gap_of_these_bands_eV": 1.81}, "structure": {"cell": {"a": 9.483, "b": 8.987, "c": 9.194, "beta": 111.88}, "sites": [["K", "4e", 0, 0.1475, 0.25], ["K", "8f", 0.2025, 0.4467, 0.982], ["B", "4e", 0, 0.7838, 0.25], ["As", "8f", 0.1324, 0.2214, 0.6424]], "relaxed_in": "r²SCAN+rVV10", "starting_structure": "a calculated one from the Materials Project"}, "ground_state": {"method": "r²SCAN+rVV10", "program": "dft", "energy_above_hull_meV_per_atom": 0, "magnetic_order": "none"}, "notes_on_the_results": {"notes": ["The bands have a gap of 1.81 eV, against a gap of 1.86 eV without spin–orbit coupling.", "Within 0.3 eV of their top, the valence bands have maxima at the zone-boundary point k = (0, 1, 0) (one valley) and at the zone-boundary point k = (0, 1, 0) (one valley, 0.17 eV lower). Here k is in the reciprocal axes of the conventional cell. Valleys with a barrier of under 15 meV between them count as one. Where two bands cross, the interpolation can make the crossing look like a valley.", "The sums count the calculated bands' states within 1.2 eV of the band edges, with BoltzTraP2's limit on the Fermi function's argument (fd._FD_XMAX) set to 60. For the second set, our script finds the mean squared velocity at each energy in bins of 0.005 meV, on up to eight randomly shifted k-meshes.", "BoltzTraP2 interpolated the bands from 970 k-points that symmetry leaves distinct, and misses further points near the edges by about 1 meV. The crystal's lattice planes lie up to 8.5 Å apart, so each k-point near a band edge was put on a line of 16 across the zone, at right angles to those planes. As a check, the sums were repeated with lines of half as many, and with a Fourier series that is smoother from one line to the next, each time with other random shifts. That changes the given tables of Seebeck coefficients and conductivities by 4% or less, with a coefficient's size taken as at least 86 μV/K and at most 500.", "The undoped values hang on the gap, and the coefficient above all on the assumption that electrons and holes have the same relaxation time. At 900 K they hold only for a perfect crystal, since a real one's defects can outnumber so few carriers. At 300 and 600 K so few carriers cross the gap that they aren't given.", "The highest power factor is sought among the dopings of 10¹⁷ to 10²¹ per cm³ that give the coefficient the carriers' own sign, and leave the Fermi level within 0.5 eV of the gap. At 300 K it is still rising at one of those limits. At 300 K its coefficient is under 100 μV/K in size, so the carriers' own conduction of heat would leave a poor thermoelectric."]}, "run_times": {"this_property": ["r²SCAN single point, 2 runs (12 atoms): 8 s (32 k-points) and 21 s (128 k-points) on 4 vCPUs (AMD EPYC).", "r²SCAN single point with band energies (12 atoms, 32 k-points, bands at 72 k-points): 10 s on 16 vCPUs (AMD EPYC).", "r²SCAN single point with band energies, 2 runs (12 atoms, 32 k-points): 11 s (bands at 15 k-points) and 15 s (bands at 21 k-points) on 4 vCPUs (AMD EPYC).", "r²SCAN+SOC single point with band energies, 3 runs (12 atoms, 32 k-points): from 11 s (bands at 42 k-points) to 46 s (bands at 124 k-points) on 16 vCPUs, summing to 93 s.", "r²SCAN+SOC single point with band energies, 3 runs (12 atoms, 32 k-points): from 2.5 min to 3.7 min (both of those: bands at 217 k-points) on 16 vCPUs (Intel Xeon), summing to 8.9 min.", "BoltzTraP2, band interpolation and Boltzmann transport, 3 runs (12 atoms, 8 bands): from 10 s to 13 s (both of those: 970 irreducible k-points) on 4 vCPUs (AMD EPYC), summing to 36 s.", "BoltzTraP2, band interpolation and search for valleys (12 atoms, 8 bands, 326 irreducible k-points): 2 s on 4 vCPUs (AMD EPYC).", "Together these used 2.9 vCPU-hours."]}}